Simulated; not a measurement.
{"formula": "Pb2HgS2I2", "space_group": "C2/m", "property": "relaxed structure and formation energy", "method": {"name": "r²SCAN+rVV10", "program": "dft", "known_error": "On compounds with a large volume per atom in our tests, it missed measured formation enthalpies by 0.06 eV per atom and volumes by 1.7% on average. Its competing phases and elements may have used any of our builds. Put on one zero, their energies agreed within 0.13 meV per atom in nine of ten, but about one magnetic run in fifty ended in another state."}, "notes": ["A learned potential took the relaxation's first steps, and DFT finished it. No distortion of lower symmetry was looked for, except any that an order of spins or orbitals brings, so the crystal may be unstable against one.", "The values with spin–orbit coupling rest on a further run, with no atom moved. All the others leave it out. In our tests on four compounds of Pb, formation energies lay 0.12 eV per atom below measured enthalpies on average without the coupling, and 0.03 below with it.", "The hull is built from a list of measured and predicted phases of these elements, in the same method. Most of those were relaxed by a learned potential and then loosely by DFT, which in a few left the potential's cell as it was.", "Without spin–orbit coupling, which lowers free atoms of Tl, Pb, Bi and Po, the cohesive energy is too high.", "Our list of phases has no other structure of this formula, so none was compared.", "Without spin–orbit coupling, the gap in r²SCAN+rVV10 of a halide of Tl or Pb is typically about 10% too narrow.", "With spin–orbit coupling a gap in r²SCAN+rVV10 is usually too narrow, so it needn't be nearer the real one than the gap without."], "structure": {"cell": {"a": 13.931, "b": 4.399, "c": 9.108, "beta": 126.75}, "sites": [["Pb", "4i", 0.1496, 0, 0.7348], ["Hg", "2a", 0, 0, 0], ["S", "4i", 0.1933, 0, 0.0771], ["I", "4i", 0.4298, 0, 0.6487]], "relaxed_in": "r²SCAN+rVV10", "before_relaxation": {"source": "a calculated one, made by putting other elements into a structure from the Materials Project or the Crystallography Open Database and relaxing it with the learned potential PET-OMat", "space_group": "C2/m", "cell": {"a": 14.254, "b": 4.528, "c": 9.668, "beta": 127.7}, "sites": [["Pb", "4i", 0.1447, 0, 0.7471], ["Hg", "2a", 0, 0, 0], ["S", "4i", 0.1915, 0, 0.073], ["I", "4i", 0.4374, 0, 0.6459]]}}, "values": {"formation_energy_eV_per_atom": -0.58, "energy_above_hull_meV_per_atom": 0, "cohesive_energy_eV_per_atom": 2.87, "band_gap_eV": 2.4, "gap_is_direct": false, "least_direct_gap_eV": 2.5, "density_g_per_cm3": 6.93, "volume_Å3_per_atom": 31.94, "magnetic_order": "none", "formation_energy_with_spin_orbit_eV_per_atom": -0.51, "band_gap_with_spin_orbit_eV": 2.04, "least_direct_gap_with_spin_orbit_eV": 2.13, "dimensions_of_bonding": 3, "is_polar": false, "nearest_neighbours_Å": {"Hg–S": 2.34, "Pb–S": 2.8, "Pb–I": 3.46}, "neighbours": {"Pb": "3 S (1 at 2.80 and 2 at 2.84 Å) and 4 I (2 at 3.46 and 2 at 3.69 Å) [1 more I at 4.42 Å]", "Hg": "2 S at 2.34 Å (180° apart) and 4 I at 3.50 Å", "S": "1 Hg at 2.34 Å and 3 Pb (1 at 2.80 and 2 at 2.84 Å)", "I": "4 Pb (2 at 3.46 and 2 at 3.69 Å) and 2 Hg at 3.50 Å"}, "shortest_distances_of_other_pairs_Å": {"Pb–Pb": 3.79}, "lowest_mixture_of_other_formulas": [{"formula": "Pb5S2I6", "space_group": "C2/m", "share_of_atoms": 0.619, "formation_energy_eV_per_atom": -0.719, "structure_is_from": "the Materials Project"}, {"formula": "HgS", "space_group": "P3_221", "share_of_atoms": 0.286, "formation_energy_eV_per_atom": -0.242, "structure_is_from": "the Materials Project"}, {"formula": "PbS", "space_group": "Fm-3m", "share_of_atoms": 0.095, "formation_energy_eV_per_atom": -0.671, "structure_is_from": "the Materials Project"}], "energy_above_that_mixture_meV_per_atom": -2}, "notes_on_the_results": {"notes": ["Through its 3 S and 4 I, Pb shares faces with 3 Pb and 1 Hg, edges with 4 Pb and 1 Hg, and corners with 6 Hg. Through its 2 S and 4 I, Hg shares faces with 2 Pb, edges with 2 Pb and 2 Hg, and corners with 12 Pb.", "The formation energy is relative to fcc Pb, solid Hg, orthorhombic S₈ and solid I₂.", "No moments survive from a start with parallel spins.", "The band gap is indirect, from the zone-boundary point k = (1, 0, 0) to a point near k = (0, 0.28, 0). The least direct gap lies at a point near k = (0, 0.28, 0). Here k is in the reciprocal axes of the conventional cell."]}, "run_times": {"relaxation_and_ground_state": ["The learned potential PET-MAD, first guess at the structure, which DFT may not use (7 atoms): 9 s on 4 vCPUs (Intel Xeon).", "r²SCAN+rVV10 single point, 2 runs (7 atoms): 4 s (36 k-points) and 6 s (45 k-points, spin-polarised) on 4 vCPUs.", "r²SCAN+rVV10 relaxation, 2 runs (7 atoms): 11 s (45 k-points, 10 steps) and 28 s (200 k-points, 4 steps) on 4 vCPUs.", "r²SCAN+rVV10 single point with band energies, 4 runs (7 atoms, 48 k-points): from 7 s (bands at 48 k-points) to 11 s (bands at 88 k-points) on 4 vCPUs, summing to 35 s.", "r²SCAN+rVV10+SOC single point with band energies, 2 runs (7 atoms, 36 k-points): 12 s (bands at 12 k-points) and 15 s (with a search for the band edges over many further k-points) on 4 vCPUs (Intel Xeon 6975P-C).", "Together these used 8.0 vCPU-minutes."]}}